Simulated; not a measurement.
{"film": "amorphous Zr₂Al₂O₇", "gas": "Ne", "method": "Plane-wave PAW DFT in VASP 6.6.1, at Γ, in fixed periodic cells with one neutral molecule or atom of the gas. The learned potential PET-MAD-S 1.6, with D3, proposed the sites and paths, and chose the optimiser's steps. Any structure here was then relaxed on r²SCAN+rVV10's own forces, with a cutoff of 400 eV and VASP's standard PAW datasets for most non-metals. Those settings also gave the vibrations, and leave multiple bonds such as N₂'s about 1% too long. Energies are single points at those structures, with more accurate datasets and a cutoff of 600 eV, in r²SCAN+rVV10, rev-vdW-DF2, PBE0-D3(BJ) and r²SCAN. The last lacks long-range dispersion, and any of them may prefer another site or path than the first's. Spin is assumed to be absent. Energies have no zero-point or thermal term, unless they say so.", "cells": "The film is modelled by 6 periodic cells, with no surface, which were chosen from 8 for a low energy and a wide gap. First the learned potential PET-MAD-S 1.6 quenched them from the melt at a median of about 60 K/ps, with springs to keep hot anions from pairing. r²SCAN, in an earlier build of our DFT code, then aged each by keeping whichever of over 100 local disturbances lowered it, and r²SCAN+rVV10 relaxed it to zero stress. This case tried 5 of them, with their atoms relaxed again in VASP.", "check_against_measurements": "This case has no verdict of its own. r²SCAN+rVV10's medians, with zero-point energy, were compared with measurements by marks that were set beforehand. Plain, melt-quenched amorphous SiO₂ passes, against silica glass. For He, Ne, H₂, O₂, Ar and N₂ the barriers to diffusion are off by 0.11 eV (14%) on average, and the permeabilities, at 200 to 1,000 °C, by a factor of 5. With Kr too, the permeabilities' activation energies are off by 0.16 eV (19%). Ar's barriers are too high, and O₂'s and N₂'s too low. SiO₂ of ordinary density that was built by bond switching is too open: its permeabilities are about 30 times too high, and their activation energies just miss their mark of 25%. A looser set of four barriers to diffusion, whose real films may differ from these cells, is off by 44%, and misses its mark of 35%. He's in amorphous ZrSiO₄ is within 1%, and water's is too low by under 10% in SiO₂ and by about a quarter in porous SiCOH, but H₂'s in hydrogenated carbon is six times too high. Against membranes that probably have pores or defects, with no mark, the activation energies of He and H₂ in SiC:H are six to eight times too high, and in the most methylated SiCOH, He's is about 20% too high and CO₂'s a third of the measured one. So a deposited film may pass a gas far more easily than these cells do.", "known_errors": "These are of the barrier to permeation in r²SCAN+rVV10, with percentages of the values' mean size. A case's cells scatter by 0.42 eV (37%) on average, as a standard deviation, so a median of five is itself rough. In cells of 22 films, nearly all of light elements, eight k-points or single points in a second code (our DFT code) each moved it by under 0.01 eV (under 1%) on average. Relaxing at the final settings moved it by 0.02 eV (1%), mostly through one cell that fell by a fifth. In the learned potential, eight copies of the cell with one molecule lowered it by 0.04 eV (3%) on average, and by up to 0.12 eV, in the 20 that converged. A harder search from another seed gave the same value, to 0.03 eV, in 24 of 28 cells, a lower one in two, a higher one in one, and no path in one. ", "film_alone": {"atoms_in_a_cell": {"Al": 20, "O": 70, "Zr": 20}, "density_g_per_cm3": 4.66, "median_gap_at_Γ_eV": {"r²SCAN+rVV10": 3.95, "rev-vdW-DF2": 3.5, "PBE0-D3(BJ)": 5.84, "r²SCAN": 3.97}}, "definitions": "A cell's path is the lowest that was found on which the gas can go on without end, in any one direction, through the periodic film. A window is a narrow place between two voids, and a top is a maximum of the energy along a path. The barrier to permeation is the highest top's energy minus the free gas's, and is negative where the whole path lies below that. The barrier to diffusion is that top's energy minus the cell's lowest site's, for a gas that has come to equilibrium among the sites. The gas has to stay whole, with no new covalent bond, though it may bind to a metal's ion, and H₂O, NH₃, HF and H₂ to any cation. Nothing here includes pinholes, cracks, grain boundaries, pores wider than a cell or transport after a reaction, any of which can carry far more in a real film. The potential searched the windows, dropping any hop in which the gas reacts, and it alone shows that a path joins up. DFT converged those of its tops that could be the highest, and their rivals, and then relaxed to both sides of the highest. A ring is a loop of the film's bonds at that top. The gas is followed in straight lines from the top to the minima on both sides, and may cross the smallest ring well before or after the top, which counts only if that ring is still whole. A larger ring is also named if one was found around the gas at the top. A top's lowest vibration is taken for the one along the path, and is left out. The gas's vibrations are harmonic, with the film held. One whose force constant is negative or under 0.05 eV/Å² is listed as soft, and is raised to that wherever it's used. The film's strain energy is that of its atoms as they stand, with the gas taken away, minus the relaxed film's. Two of the film's atoms count as bonded up to 0.33 Å beyond their covalent radii's sum, but not a metal to a metal, Si or Ge, nor two cations that only share an edge. A bond is listed as broken or made only if their distance also changes by more than 0.5 Å.", "cells_with_a_value": 5, "doubts": ["Some of these results are doubtful; see the notes after them."], "median_barrier_to_permeation_eV": {"r²SCAN+rVV10": 2.84, "rev-vdW-DF2": 3.1, "PBE0-D3(BJ)": 2.97, "r²SCAN": 2.98}, "methods_with_dispersion_agree_on_that": {"on_the_sign": true, "spread_eV": 0.26, "as_a_percent_of_r²SCAN+rVV10's": 9}, "median_barrier_to_diffusion_eV": {"r²SCAN+rVV10": 2.48, "rev-vdW-DF2": 2.6, "PBE0-D3(BJ)": 2.29, "r²SCAN": 2.46}, "r²SCAN+rVV10's_medians_with_the_gas's_zero-point_energy_eV": {"permeation": 2.89, "diffusion": 2.49}, "rough_permeability": {"about": "By transition-state theory at each cell's highest top alone: (kT/h) × (q_top/q_gas) × exp(−E/kT) × L²/(3V) ÷ RT. E is the barrier to permeation with no zero-point energy, L the path's repeat and V the cell's volume. q_top is the partition function of the gas's vibrations there, less the lowest, and q_gas the free ideal gas's in a unit volume, both from the bottoms of their wells. Every method takes r²SCAN+rVV10's vibrations. For a dilute gas, the flux through a film is this times the difference in pressure, divided by the thickness. It leaves out other paths and tops, tunnelling, the film's own motion and any change in the film on heating. It's therefore uncertain by a power of ten at best, and by many where the barrier is high, the film is cold or the cells differ.", "median_log10_of_mol_per_m_s_Pa": {"25 °C": {"r²SCAN+rVV10": -62.7, "rev-vdW-DF2": -67.1, "PBE0-D3(BJ)": -65.0, "r²SCAN": -65.1}, "200 °C": {"r²SCAN+rVV10": -44.8, "rev-vdW-DF2": -47.5, "PBE0-D3(BJ)": -46.2, "r²SCAN": -46.3}, "400 °C": {"r²SCAN+rVV10": -35.7, "rev-vdW-DF2": -37.6, "PBE0-D3(BJ)": -36.7, "r²SCAN": -36.7}}, "r²SCAN+rVV10's_in_each_cell": {"25 °C": [-70.4, -57.0, -68.5, -62.7, -61.2], "200 °C": [-49.6, -41.1, -48.5, -44.8, -43.8], "400 °C": [-39.0, -33.1, -38.3, -35.7, -35.0]}}, "by_cell": {"cell 1": {"search": "The potential tried 74 windows and relaxed 133 hops among 50 sites, in 47,434 force calls. The path repeats after 10.9 Å. DFT was run at 2 of its 8 tops, and at 12 of rival paths.", "highest_top": {"energy_above_the_free_gas_eV": {"r²SCAN+rVV10": 3.3, "rev-vdW-DF2": 3.56, "PBE0-D3(BJ)": 3.34, "r²SCAN": 3.43}, "r²SCAN+rVV10": {"it_is": "a converged saddle", "zero-point_energy_above_the_free_gas's_eV": 0.04, "gas's_wavenumbers_per_cm": [270, 420], "nearest_contacts_Å": "Ne···O 2.22, Ne···Al 2.23, Ne···O 2.24, Ne···O 2.24, Ne···O 2.36, Ne···Al 2.51", "gas's_Bader_charge": -0.08, "from_its_centre_to_the_untouched_film's_nearest_atom_Å": 1.5, "film's_largest_move_Å": "O 1.04", "film's_strain_energy_eV": 1.94, "part_of_that_which_stays_once_the_film_is_relaxed_without_the_gas_eV": 0.06, "film's_bonds_changed": {"broken": {"Al–O": 2, "Zr–O": 2}, "made": {"Al–O": 2, "Zr–O": 1}}, "film's_atoms_within_4_Å_of_that_centre": "O -1.50 -0.66 -1.50; Al 0.21 -0.53 -2.15; O 1.35 1.75 0.40; O -0.52 0.11 2.18; O 1.07 -1.80 -1.10; Al 0.71 1.42 1.95; O 1.80 0.37 -1.91; Zr -2.30 1.07 1.44; O -2.53 -1.03 1.35; Al 0.58 -3.07 -0.01; Al 2.77 -1.00 -1.06; Zr -0.92 -1.92 2.34; O -1.18 -3.02 0.35; O 0.92 -2.82 1.70; O -0.62 0.79 -3.30; O 2.10 0.71 2.67; Zr -2.89 -1.91 -0.49; Zr 2.68 2.07 -0.93; O -0.58 2.57 2.35; O -2.37 2.70 0.20; O 3.61 0.18 0.13; Al -2.43 0.31 -2.69; O -0.51 3.19 -1.90; O 0.16 -1.59 -3.59"}}, "barrier_to_diffusion_eV": {"r²SCAN+rVV10": 2.41, "rev-vdW-DF2": 2.41, "PBE0-D3(BJ)": 2.29, "r²SCAN": 2.39}, "the_step_across_that_top_in_r²SCAN+rVV10": {"gas's_move_Å": 4.7, "film's_largest_move_Å": 0.5, "smallest_ring_found_that_the_gas_passes_through": "Al₂Zr₃O₅", "top_above_the_minima_on_its_two_sides,_at_the_relaxations'_settings_eV": [1.53, 2.09]}}, "cell 2": {"search": "The potential tried 72 windows and relaxed 39 hops among 35 sites, in 18,430 force calls. The path repeats after 10.6 Å. DFT was run at 3 of its 8 tops, and at 0 of rival paths.", "highest_top": {"energy_above_the_free_gas_eV": {"r²SCAN+rVV10": 2.51, "rev-vdW-DF2": 2.9, "PBE0-D3(BJ)": 2.53, "r²SCAN": 2.64}, "r²SCAN+rVV10": {"it_is": "a converged saddle", "zero-point_energy_above_the_free_gas's_eV": 0.04, "gas's_wavenumbers_per_cm": [280, 380], "nearest_contacts_Å": "Ne···O 2.23, Ne···Al 2.29, Ne···O 2.31, Ne···O 2.40, Ne···O 2.40, Ne···Al 2.40", "gas's_Bader_charge": -0.07, "from_its_centre_to_the_untouched_film's_nearest_atom_Å": 1.69, "film's_largest_move_Å": "O 1.16", "film's_strain_energy_eV": 1.39, "part_of_that_which_stays_once_the_film_is_relaxed_without_the_gas_eV": 0.21, "film's_bonds_changed": {"broken": {"Al–O": 2}, "made": {"Al–O": 1, "Zr–O": 1}}, "film's_atoms_within_4_Å_of_that_centre": "O -0.66 -0.30 2.11; Al -0.46 -0.73 -2.12; O -1.93 0.12 -1.27; O 1.33 -0.90 -1.78; O 1.60 1.79 -0.08; Al 0.72 -1.30 1.88; Al 1.84 0.88 -1.59; O 0.12 1.01 -2.42; O 2.12 -1.29 0.88; O -0.80 2.26 1.23; Al -0.73 1.32 2.72; O -0.95 -2.42 -1.79; Al -3.18 -0.04 -0.07; O -0.73 -2.91 1.12; Al 0.70 3.04 0.80; O -3.03 -1.60 0.75; Zr -1.85 1.91 -2.36; Zr 3.11 1.34 1.34; Zr 2.92 -1.94 -1.06; O 3.51 0.20 -1.08; O 2.21 -0.15 3.14; O -3.53 1.10 1.18; Zr -2.05 -1.93 2.72; O -2.55 2.87 -0.76; Zr -2.16 -3.24 -0.42"}}, "barrier_to_diffusion_eV": {"r²SCAN+rVV10": 1.65, "rev-vdW-DF2": 1.73, "PBE0-D3(BJ)": 1.69, "r²SCAN": 1.65}, "the_step_across_that_top_in_r²SCAN+rVV10": {"gas's_move_Å": 3.4, "film's_largest_move_Å": 0.9, "smallest_ring_found_that_the_gas_passes_through": "Al₃Zr₂O₅", "larger_ring_found_around_the_gas_at_the_top": "Al₄Zr₂O₆", "top_above_the_minima_on_its_two_sides,_at_the_relaxations'_settings_eV": [0.5, 1.06]}}, "cell 3": {"search": "The potential tried 71 windows and relaxed 47 hops among 34 sites, in 23,880 force calls. The path repeats after 10.7 Å. DFT was run at 2 of its 4 tops, and at 0 of rival paths.", "highest_top": {"energy_above_the_free_gas_eV": {"r²SCAN+rVV10": 3.19, "rev-vdW-DF2": 3.38, "PBE0-D3(BJ)": 3.3, "r²SCAN": 3.33}, "r²SCAN+rVV10": {"it_is": "a converged saddle", "zero-point_energy_above_the_free_gas's_eV": 0.05, "gas's_wavenumbers_per_cm": [350, 380], "nearest_contacts_Å": "Ne···O 2.24, Ne···Zr 2.29, Ne···O 2.31, Ne···O 2.34, Ne···Al 2.42, Ne···O 2.55", "gas's_Bader_charge": -0.06, "from_its_centre_to_the_untouched_film's_nearest_atom_Å": 0.91, "film's_largest_move_Å": "O 1.46", "film's_strain_energy_eV": 2.04, "film's_bonds_changed": {"broken": {"Al–O": 1, "Zr–O": 2}, "made": {"Al–O": 2}}, "film's_atoms_within_4_Å_of_that_centre": "O 1.56 1.58 0.25; Zr 0.07 -0.25 2.28; O -1.72 -0.23 -1.51; O -0.96 -1.93 0.90; Al -0.41 0.69 -2.28; O 1.47 -1.53 1.41; O 1.31 0.36 -2.17; Al -1.56 -1.95 -0.87; Al 0.22 2.70 0.14; O -0.51 2.37 -1.55; Al 2.54 1.48 -1.28; O -1.74 0.68 2.63; O -0.69 2.83 1.57; O 1.55 0.93 2.91; O -2.86 1.87 0.29; O 1.67 -2.27 -2.15; O -1.16 -2.09 -2.68; Al 2.77 1.91 1.64; Al -2.39 2.22 1.97; Zr 0.72 -3.45 1.48; O -0.92 -1.44 3.53; Al 3.29 -1.47 1.57; Al 2.63 -0.89 -2.79"}}, "barrier_to_diffusion_eV": {"r²SCAN+rVV10": 3.07, "rev-vdW-DF2": 3.06, "PBE0-D3(BJ)": 3.02, "r²SCAN": 3.06}, "the_step_across_that_top_in_r²SCAN+rVV10": {"gas's_move_Å": 3.9, "film's_largest_move_Å": 1.4, "smallest_ring_found_that_the_gas_passes_through": "Al₄ZrO₅", "top_above_the_minima_on_its_two_sides,_at_the_relaxations'_settings_eV": [2.13, 0.37]}}, "cell 4": {"search": "The potential tried 74 windows and relaxed 81 hops among 51 sites, in 33,864 force calls. The path repeats after 10.9 Å. DFT was run at 1 of its 6 tops, and at 1 of rival paths.", "highest_top": {"energy_above_the_free_gas_eV": {"r²SCAN+rVV10": 2.84, "rev-vdW-DF2": 3.1, "PBE0-D3(BJ)": 2.97, "r²SCAN": 2.98}, "r²SCAN+rVV10": {"it_is": "a converged saddle", "zero-point_energy_above_the_free_gas's_eV": 0.05, "gas's_wavenumbers_per_cm": [300, 480], "nearest_contacts_Å": "Ne···O 2.11, Ne···O 2.18, Ne···O 2.31, Ne···Zr 2.33, Ne···Al 2.47, Ne···O 2.58", "gas's_Bader_charge": -0.05, "from_its_centre_to_the_untouched_film's_nearest_atom_Å": 1.2, "film's_largest_move_Å": "O 1.08", "film's_strain_energy_eV": 1.52, "film's_bonds_changed": {"broken": {"Al–O": 2, "Zr–O": 4}, "made": {"Al–O": 1, "Zr–O": 4}}, "film's_atoms_within_4_Å_of_that_centre": "O 0.09 -1.85 1.02; O -0.04 2.03 -0.80; O -0.36 -0.88 -2.10; Zr 0.19 1.91 1.32; Al 0.03 0.97 -2.27; O -0.86 0.46 2.39; O 1.98 1.19 1.39; Al -0.12 -1.19 2.62; Zr -0.61 -3.13 -0.22; O 1.64 0.33 -2.75; O -1.71 0.96 -2.78; Al -2.06 -1.03 -2.62; O -2.82 2.24 0.06; Zr 1.32 -1.70 -2.96; O -2.30 -2.50 -1.40; Zr 2.98 -0.59 2.09; O 1.33 -0.64 3.45; O 0.61 -3.25 -1.82; O 3.79 -0.50 0.09; O -2.76 -1.73 2.08; O 2.98 2.15 -1.31; O 1.35 3.71 0.37"}}, "barrier_to_diffusion_eV": {"r²SCAN+rVV10": 2.6, "rev-vdW-DF2": 2.68, "PBE0-D3(BJ)": 2.55, "r²SCAN": 2.58}, "the_step_across_that_top_in_r²SCAN+rVV10": {"gas's_move_Å": 4.0, "film's_largest_move_Å": 0.2, "smallest_ring_found_that_the_gas_passes_through": "Al₃Zr₂O₅", "top_above_the_minima_on_its_two_sides,_at_the_relaxations'_settings_eV": [2.58, 2.07]}}, "cell 5": {"search": "The potential tried 75 windows and relaxed 48 hops among 45 sites, in 21,455 force calls. The path repeats after 10.9 Å. DFT was run at 2 of its 7 tops, and at 0 of rival paths.", "highest_top": {"energy_above_the_free_gas_eV": {"r²SCAN+rVV10": 2.76, "rev-vdW-DF2": 3.05, "PBE0-D3(BJ)": 2.72, "r²SCAN": 2.89}, "r²SCAN+rVV10": {"it_is": "a converged saddle", "zero-point_energy_above_the_free_gas's_eV": 0.04, "gas's_wavenumbers_per_cm": [290, 420], "nearest_contacts_Å": "Ne···O 2.18, Ne···O 2.21, Ne···O 2.31, Ne···Al 2.34, Ne···O 2.58, Ne···O 2.58", "gas's_Bader_charge": -0.07, "from_its_centre_to_the_untouched_film's_nearest_atom_Å": 1.46, "film's_largest_move_Å": "Al 1.26", "film's_strain_energy_eV": 1.58, "part_of_that_which_stays_once_the_film_is_relaxed_without_the_gas_eV": 0.95, "film's_bonds_changed": {"broken": {"Al–O": 3}, "made": {"Al–O": 2, "Zr–O": 2}}, "film's_atoms_within_4_Å_of_that_centre": "O -2.02 -0.51 0.64; O 1.38 -1.50 -0.85; O 1.57 1.51 -0.78; Al 0.55 2.17 0.66; O 0.83 1.27 2.09; O -1.14 2.30 0.28; Al -1.07 -1.52 1.84; Al 2.45 -0.10 -1.03; Al -2.54 1.16 0.55; O 0.01 -2.82 1.34; Al 0.82 2.23 -2.24; O -0.12 -1.11 3.25; O -0.55 -0.71 -3.35; Al -2.94 -1.83 -0.19; O -2.90 1.50 -1.34; O -1.76 -3.03 -0.87; O -0.86 2.05 -2.85; Zr 1.76 -3.21 0.28; O 2.39 -0.36 -2.78; Zr 1.05 -2.11 -2.85; Zr -2.31 0.24 -2.96; O -2.66 1.39 2.36; O 2.52 -2.08 2.00; O 3.90 -0.38 -0.08; O -2.50 -2.64 1.51; O -3.37 -1.07 -1.80"}}, "barrier_to_diffusion_eV": {"r²SCAN+rVV10": 2.48, "rev-vdW-DF2": 2.6, "PBE0-D3(BJ)": 2.29, "r²SCAN": 2.46}, "the_step_across_that_top_in_r²SCAN+rVV10": {"gas's_move_Å": 4.5, "film's_largest_move_Å": 0.3, "smallest_ring_found_that_the_gas_passes_through": "Al₄ZrO₅", "top_above_the_minima_on_its_two_sides,_at_the_relaxations'_settings_eV": [0.92, 1.36]}}}, "notes_on_the_results": {"doubts": ["At cell 4's highest top, the film has settled 0.09 eV below its first form, even with the gas taken out, so that energy counts from the settled film."]}, "run_times": ["r²SCAN+rVV10 relaxation and vibrations of the free gas, in VASP (1 atoms): 50 s on 16 vCPUs (AMD EPYC).", "single points in r²SCAN+rVV10, then rev-vdW-DF2, then r²SCAN, then PBE0-D3(BJ), in VASP, 17 runs (1 to 111 atoms): 209 to 4,424 s each on 16 vCPUs (AMD EPYC, Intel Xeon).", "r²SCAN+rVV10 relaxation of the film alone, in VASP, 12 runs (110 atoms): 166 to 1,025 s each on 16 vCPUs (AMD EPYC, Intel Xeon).", "the search for sites and paths with the learned potential PET-MAD-S 1.6, 5 runs (111 atoms): 3,133 to 5,264 s each on 16 vCPUs (AMD EPYC, Intel Xeon).", "r²SCAN+rVV10 relaxation of the gas at a site, in VASP, 13 runs (111 atoms): 204 to 672 s each on 16 vCPUs (AMD EPYC, Intel Xeon).", "r²SCAN+rVV10 search for the saddle at a top, in VASP, 23 runs (111 atoms): 389 to 1,763 s each on 16 vCPUs (AMD EPYC, Intel Xeon).", "r²SCAN+rVV10 relaxations from both sides of the highest top, in VASP, 5 runs (111 atoms): 1,593 to 1,998 s each on 16 vCPUs (AMD EPYC, Intel Xeon).", "single points in r²SCAN+rVV10, in VASP, 10 runs (110 atoms): 269 to 797 s each on 16 vCPUs (AMD EPYC, Intel Xeon).", "r²SCAN+rVV10 vibrations of the gas in the held film, in VASP, 10 runs (111 atoms): 375 to 710 s each on 16 vCPUs (AMD EPYC, Intel Xeon)."]}